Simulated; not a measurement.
{"formula": "ZnCr2O4", "space_group": "Fd-3m", "property": "a calculation that gave no result", "of": "relaxed structure and ground state", "method": {"name": "r²SCAN", "program": "ABINIT 10.8.3", "in_general": "The crystal is relaxed with density functional theory in ABINIT, a plane-wave PAW code, using r²SCAN, a meta-GGA functional, with spin. DFT starts from a learned potential's guess (PET-MAD or PET-OMat) where that lies near the starting structure, and from the starting structure too where the guess goes far. A few collinear magnetic orders are tried wherever a moment survives, and the relaxation keeps the starting symmetry unless such an order lowers it. All this is at 0 K, for perfectly ordered crystals, without zero-point energy, spin–orbit coupling, a Hubbard U or long-range dispersion forces. ABINIT's PAW files are the JTH set, which was made with PBE. In our tests ABINIT's formation energies differed from those of another code, our DFT code, by 7 meV per atom in the median, but by 40 to 70 in some oxides, oxysalts, nitrides and fluorides."}, "notes": ["Its times may leave out other runs that it had begun."], "structure": {"relaxed_in": null, "starting_structure": "a measured one from the Crystallography Open Database", "before_relaxation": {"space_group": "Fd-3m", "origin_choice": 2, "cell": {"a": 8.329}, "sites": [["Zn", "8a", 0.125, 0.125, 0.125], ["Cr", "16d", 0.5, 0.5, 0.5], ["O", "32e", 0.2666, 0.2666, 0.2666]]}}, "notes_on_the_results": {"notes": ["It stopped with an error."]}, "run_times": {"this_calculation": ["ABINIT, r²SCAN single point, 10 runs: from 75 s (14 atoms, 3×3×3 k-mesh, light settings) to 21 min (28 atoms, 64 k-points, spin-polarised) on 16 vCPUs (AMD EPYC), summing to 69 min.", "The learned potential PET-OMat, finite-difference Hessian to precondition DFT's relaxation, 3 runs: from 10 s (14 atoms) to 11 s (28 atoms) on 4 vCPUs (AMD EPYC), summing to 31 s.", "ABINIT, r²SCAN relaxation, 3 runs (3×3×3 k-mesh, spin-polarised): from 4.7 min (14 atoms, 2 steps) to 38 min (28 atoms, 3 steps) on 16 vCPUs (AMD EPYC), summing to 80 min.", "ABINIT, r²SCAN single point with band energies, unfinished (28 atoms, 64 k-points, spin-polarised): 23 min on 16 vCPUs (AMD EPYC).", "Together these used 46 vCPU-hours."]}}